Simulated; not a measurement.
{"formula": "HfNi12Ga3", "space_group": "P4/mmm", "property": "electric field gradients and quadrupole couplings", "method": {"name": "r²SCAN", "program": "our DFT code", "known_error": "In our tests on 74 crystals, none a known magnet or with a U, 83 quadrupole couplings lay typically 10% from the measured ones, but small ones can be far off, and in four salts with nearly degenerate d orbitals Fe's Mössbauer splittings were mostly 1.6 to 3 times too large."}, "notes": ["The gradients are for atoms at rest. Vzz is the tensor's principal value of largest size. A coupling is the size of eQVzz/h, for the isotope's tabulated quadrupole moment Q (Stone, IAEA, INDC(NDS)-0833, 2021). A site's number counts its element's sites in the structure's order.", "Spin–orbit coupling is left out, which can move the gradients at and beside Hf. In our tests it moved some heavy elements' by next to nothing, and Bi's in Bi₂Se₃ by over half.", "The gradients are those of the magnetic state, whose order, uneven filling of the orbitals or slight distortion can give a site a gradient or an asymmetry that the structure's symmetry forbids. Where it makes a site's atoms differ, the largest is given. An NQR line leaves out the hyperfine field of that order, which would split it.", "The remaining notes are on the crystal's structure and ground state.", "r²SCAN can give a metal moments that are too large, or that the real one lacks, and can choose the wrong order."], "caution": "Some of these results are doubtful; see the notes after them.", "values": {"sites": {"Hf": {"Vzz_1e21_V_per_m2": 2.06, "asymmetry": 0.0, "isotope": "177Hf", "quadrupole_coupling_size_MHz": 168, "highest_NQR_line_MHz": 36.0}, "Ni1": {"Vzz_1e21_V_per_m2": -4.97, "asymmetry": 0.0, "isotope": "61Ni", "quadrupole_coupling_size_MHz": 19.5, "highest_NQR_line_MHz": 9.73}, "Ni2": {"Vzz_1e21_V_per_m2": -1.37, "asymmetry": 0.0, "isotope": "61Ni", "quadrupole_coupling_size_MHz": 5.37, "highest_NQR_line_MHz": 2.68}, "Ni3": {"Vzz_1e21_V_per_m2": -1.13, "asymmetry": 0.0, "isotope": "61Ni", "quadrupole_coupling_size_MHz": 4.43, "highest_NQR_line_MHz": 2.21}, "Ni4": {"Vzz_1e21_V_per_m2": -2.18, "asymmetry": 0.26, "isotope": "61Ni", "quadrupole_coupling_size_MHz": 8.54, "highest_NQR_line_MHz": 4.32}, "Ni5": {"Vzz_1e21_V_per_m2": -1.93, "asymmetry": 0.37, "isotope": "61Ni", "quadrupole_coupling_size_MHz": 7.55, "highest_NQR_line_MHz": 3.86}, "Ga1": {"Vzz_1e21_V_per_m2": 0.25, "asymmetry": 0.0, "Vzz_axis": "along c", "isotope": "69Ga", "quadrupole_coupling_size_MHz": 1.05, "highest_NQR_line_MHz": 0.526}, "Ga2": {"Vzz_1e21_V_per_m2": 0.05, "asymmetry": 0.0, "Vzz_axis": "along c", "isotope": "69Ga", "quadrupole_coupling_size_MHz": 0.197, "highest_NQR_line_MHz": 0.098}}}, "structure": {"cell": {"a": 3.598, "c": 14.157}, "sites": [["Hf", "1a", 0, 0, 0], ["Ni", "1c", 0.5, 0.5, 0], ["Ni", "1d", 0.5, 0.5, 0.5], ["Ni", "2h", 0.5, 0.5, 0.2554], ["Ni", "4i", 0, 0.5, 0.1339], ["Ni", "4i", 0, 0.5, 0.3774], ["Ga", "1b", 0, 0, 0.5], ["Ga", "2g", 0, 0, 0.2562]], "relaxed_in": "r²SCAN", "starting_structure": "a calculated one from the Materials Project"}, "ground_state": {"method": "r²SCAN", "program": "our DFT code", "energy_above_hull_meV_per_atom": 4, "magnetic_order": "ferromagnetic", "kind_of_order_is_decided_in_this_method": false}, "notes_on_the_results": {"notes": ["By Löwdin's projections, Ga1's p orbital along the axis of Vzz holds 0.85 electrons, and the two across it 0.88 each on average; Ga2's p orbital along the axis of Vzz holds 0.88 electrons, and the two across it 0.88 each on average. These counts move charge from anions to cations, so they compare only between sites with like neighbours, and to about 0.03 electron. In our tests an imbalance of under 0.2 electron followed the gradient poorly.", "The gradient at Ni1, Ni2, Ni3, Ni4 and Ni5 is less sure than the known error says. In our repeats of gradients over 0.3 × 10²¹ V/m² that passed our other checks, our DFT code's and VASP's sizes differed by over a quarter at 17 of 48 sites of Ni and 12 of 44 of Ir, against 4% of all others.", "At Hf, Ni1, Ni2, Ni3, Ni4 and Ni5, a coarser mesh of k-points may change the gradient by up to a quarter, or by 0.04 × 10²¹ V/m² where it is small.", "The remaining notes are on the crystal's structure and ground state.", "The magnetic order is undecided, since the lowest states are too close to rank with confidence."]}, "run_times": {"this_property": ["Our DFT code, r²SCAN single point with electric field gradients, 2 runs (16 atoms, spin-polarised): 61 s (484 k-points) and 89 s (972 k-points) on 16 vCPUs (AMD EPYC).", "Our DFT code, r²SCAN single point (16 atoms, 1,352 k-points, spin-polarised): 1.9 min on 16 vCPUs (AMD EPYC).", "Together these used 71 vCPU-minutes."]}}